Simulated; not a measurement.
{"compound": "Ba(C14H23)2(thf)", "formula": "C32H54BaO", "g_per_mol": 592.1, "ligands_with_charges_guessed_from_their_bond_lengths": {"C14H23": "CC(C)c1cc(C(C)C)c(C(C)C)[cH-]1, bound by 5 C in the start", "thf": "C1CCOC1, bound by 1 O in the start"}, "crystal": "This packing is hypothetical. The start is the measured structure of Sr(C14H23)2(thf) (at 293 K, Burkey and Hanusa, 1996, doi:10.1107/S0108270196007330; COD 2005496), with its Sr replaced by Ba. A real crystal of the compound, if there is one, may pack or join in another way, which would probably make it less volatile. As it's used here, it's in C2/c and is made of molecules, with 2 C32H54BaO in a primitive cell.", "method": "Plane-wave PAW DFT in VASP 6.6.1, at 520 eV, without spin–orbit coupling. rev-vdW-DF2 relaxed the crystal, with its cell and in its starting symmetry unless a mode at Γ proved clearly unstable, and the free molecule. r²SCAN-D4, r²SCAN+rVV10 and, in all but the dearest crystals, PBE0-D4 are single points on those structures. The compound is taken to stay this crystal and to evaporate whole: melting, other crystal forms, the loss of a ligand and decomposition weren't calculated, so a value doesn't show that it can be sublimed. Each molecule is in a cube that keeps it over 9 Å from its images, with a dipole correction. The crystal's k-mesh is 2×2×1 for its energies, in a primitive cell of 9.3×9.3×18.7 Å, and repeats over at least 10.5 Å for its relaxation. PBE0's exact exchange is cut off at 7 Å in both phases. No larger or smaller molecule was tried in the vapour. Every method shares rev-vdW-DF2's harmonic vibrations. The crystal has no thermal expansion or disorder, which overstates the entropy of sublimation and the pressure. The gas is ideal, with one conformer and any mirror image. Above its melting point the real pressure is the liquid's, which is lower. The vibrations come from finite differences, of 0.007 Å in the gas and 0.007 Å in the crystal, in a cell of 352 atoms at one k-point, with Phonopy and no dipole–dipole correction. Imaginary modes count as real, and none as under 8 cm⁻¹. By our own approximation, each group that can turn has a weak further spring, so that its entropy tends to a free rotor's and doesn't grow without limit.", "known_errors": ["In a check against measurements, rev-vdW-DF2 met our marks for enthalpies and temperatures, but missed our mark for changes between like compounds. They're mostly halides, carbonyls, cyclopentadienyls and β-diketonates, with no amide or alkoxide. Some vibrations, single points and gases' shapes were redone after its first scores.", "On 69 measured crystals the enthalpy's mean error was 13% in rev-vdW-DF2, 13% in r²SCAN-D4, 19% in r²SCAN+rVV10 and 11% in PBE0-D4, with biases of +8%, +3%, +17% and +3%. Part of that is the measurements', as two of one compound differ by 13% on average, in the 39 that have several. In rev-vdW-DF2 the change between 92 like pairs was off by 14 kJ/mol (81% of its mean size), with the right sign in 40 of the 53 changes of 10 kJ/mol or more.", "On 29, the kelvins at which a measured pressure is reached were off by 8%, 12%, 8% and 12%, in that order of methods, and the pressures by a mean 1.0, 1.6, 1.0 and 1.7 powers of ten. For the 16 metal-organics, hypothetical packings included, log10 of the calculated pressure over the measured one averaged +1.2, +1.9, +0.1 and +2.4, and 9 M(acac)3's entropies of sublimation were 12 to 20% too high, which r²SCAN+rVV10's high enthalpies offset.", "Hypothetical packings were off by 24% in 25 enthalpies and 15% in 6 temperatures, in rev-vdW-DF2. The worst temperature, ZrBr4's, was off by -44%.", "A second DFT program, our DFT code, repeated 44 early crystals' static energies on the same structures. It differed by a mean 1.5% in r²SCAN+rVV10, but was always lower in rev-vdW-DF2: by 4 to 7% for compounds with carbon, and by up to 18% for halides.", "In small crystals, 680 eV (six tested) or finer grids (five) moved the static energies by 0.6% at most. Another 3 Å on the least vacuum and the mesh's least repeat (eleven) moved them by up to 0.3%, or 2% in SbI3. A larger cell for the vibrations moved six crystals' entropies by up to 1.6%, and their lowest optical modes by up to 7%, but in 39 whose first cell had forces of over 0.04 eV/Å it moved the entropy by up to 6%, and in 17 of those a low mode by 10 to 58%. ", "For a random 30 early molecules of over 35 atoms, a longer search of the gas's shapes, from another seed, gained at most 0.6 kJ/mol (0.3% of the static energy). "], "spin": {"net_unpaired_electrons": "0", "about": "No other spin of the crystal's own molecule was calculated."}, "sublimation": [{"change": "Ba(C14H23)2(thf), crystal → Ba(C14H23)2(thf), gas", "static_energy_kJ_per_mol": {"rev-vdW-DF2": 188.4, "r²SCAN-D4": 162.7, "r²SCAN+rVV10": 191.1, "PBE0-D4": 156.5, "range": "34.6 kJ/mol, 20% of their mean size"}, "enthalpy_at_298_K_kJ_per_mol": {"rev-vdW-DF2": 184.2, "r²SCAN-D4": 158.5, "r²SCAN+rVV10": 186.9, "PBE0-D4": 152.3, "range": "34.6 kJ/mol, 20% of their mean size"}, "entropy_at_298_K_and_1_bar_J_per_mol_K": 302, "zero_point_change_kJ_per_mol": -5.2}], "vapour_pressure_over_the_crystal": {"°C": [25, 200, 250, 300], "log10_Pa": {"r²SCAN-D4": [-7.0, 3.2, 4.8, 6.2], "r²SCAN+rVV10": [-12.0, 0.1, 2.0, 3.6], "PBE0-D4": [-5.9, 3.9, 5.5, 6.7]}, "K_at_which_it_is_133_Pa_(1_Torr)": {"rev-vdW-DF2": 519, "r²SCAN-D4": 445, "r²SCAN+rVV10": 526, "PBE0-D4": 428, "range": "98 K, 20% of their mean size"}}, "parts_of_the_first_static_energy_kJ_per_mol": {"parting_the_rigid_molecules_in_rev-vdW-DF2": 197.6, "their_relaxing_in_the_gas_in_rev-vdW-DF2": -9.1, "the_D4_term_of_r²SCAN-D4": 106.0, "the_D4_term_of_PBE0-D4": 167.9}, "in_rev-vdW-DF2": {"mean_bonds_Å": {"relaxed_crystal": {"Ba–O": 2.765, "Ba–C": 2.997}, "gas": {"Ba–O": 2.783, "Ba–C": 2.99}}, "crystal": {"density_g_per_cm3": 1.287, "short_contacts_between_molecules_Å": {"H···H": 2.15, "C···H": 2.77, "C···C": 3.64}, "lowest_optical_modes_at_Γ_cm-1": "8i 16 21 26 30 34 41 43 44 45 46 48", "space_group": "C2/c", "hall_symbol": "-C 2yc", "cell_Å_and_degrees": [13.846, 12.389, 18.663, 90.0, 107.354, 90.0], "fractional_sites": "Ba 0.0000 0.1170 0.2500; O 0.0000 0.8938 0.2500; C 0.6818 0.6494 0.4160; C 0.8578 0.6783 0.4074; C 0.0012 0.4086 0.1177; C 0.1450 0.3651 0.0652; C 0.5888 0.4727 0.1003; C 0.7508 0.5535 0.0895; C 0.0873 0.8259 0.2866; C 0.0467 0.7112 0.2848; C 0.7471 0.7140 0.3772; C 0.0674 0.3186 0.1012; C 0.6474 0.5781 0.1003; C 0.1498 0.2897 0.2456; C 0.7121 0.6185 0.2453; C 0.2070 0.2076 0.2925; C 0.1193 0.2526 0.1699; C 0.6581 0.6461 0.1697; H 0.6796 0.5629 0.4008; H 0.7125 0.6541 0.4777; H 0.1036 0.1810 0.4018; H 0.8673 0.5947 0.3908; H 0.9068 0.7303 0.3853; H 0.8846 0.6823 0.4692; H 0.0465 0.4657 0.1598; H 0.9639 0.4551 0.0665; H 0.9419 0.3757 0.1400; H 0.1903 0.3004 0.0504; H 0.1076 0.4111 0.0138; H 0.1976 0.4198 0.1050; H 0.0109 0.9882 0.1022; H 0.5821 0.4249 0.0491; H 0.6275 0.4222 0.1491; H 0.7977 0.5053 0.1368; H 0.7427 0.5078 0.0373; H 0.7923 0.6284 0.0867; H 0.1436 0.8324 0.2555; H 0.1213 0.8570 0.3440; H 0.1039 0.6519 0.2809; H 0.0247 0.6940 0.3358; H 0.2427 0.2998 0.3926; H 0.0173 0.2645 0.0587; H 0.1036 0.1256 0.0511; H 0.1334 0.3689 0.2649; H 0.7506 0.5417 0.2637"}, "gas": {"Ba(C14H23)2(thf)": {"search": "The learned potential OrbMol-v2 relaxed 40 shaken starts, with any groups turned, and no other isomer tried. DFT relaxed the shape that it has in the crystal's start, and the potential's lowest. The second ended lower, by 0.6 kJ/mol.", "ligand_atoms_at_bonding_distance": "Ba has 10 C and 1 O", "dipole_D": 6.82, "symmetry_within_0.3_Å": {"symmetry_number": 2, "is_chiral": true}, "lowest_modes_cm-1": "13 14 20 26 30 34 38 39 44 51 57 61", "structure_Å": "Ba 0.014 -0.018 0.002; O 1.478 -2.368 -0.274; C 2.298 1.591 2.297; C 3.825 3.249 1.168; C -2.660 -1.017 -2.222; C -4.700 -1.851 -1.000; C -1.945 2.916 -2.327; C -0.116 3.733 -3.853; C 1.138 -0.756 -3.469; C 3.379 0.368 -3.649; C -1.513 2.601 2.950; C -2.884 1.068 4.402; C 0.530 -1.907 3.156; C -1.463 -3.428 3.334; C 2.918 -2.494 -0.086; C 0.916 -3.662 -0.645; C 3.191 -3.993 -0.051; C 2.114 -4.533 -1.002; C 2.380 2.738 1.275; C -3.616 -0.764 -1.043; C -0.593 2.569 -2.964; C 1.879 0.593 -3.429; C -1.728 1.146 3.386; C -1.004 -1.967 3.282; C 0.621 2.811 -0.655; C 2.420 1.448 -1.006; C -2.713 0.531 1.037; C -2.251 -1.706 0.986; C 1.825 2.342 -0.074; C -2.882 -0.650 0.272; C 0.464 2.216 -1.942; C 1.595 1.377 -2.164; C -1.983 0.216 2.221; C -1.708 -1.182 2.194; H 2.859 0.709 1.937; H 2.721 1.877 3.274; H 1.250 1.293 2.484; H 4.495 2.450 0.812; H 3.891 4.081 0.452; H 4.201 3.594 2.145; H -2.086 -1.948 -2.065; H -3.200 -1.118 -3.178; H -1.949 -0.181 -2.350; H -4.248 -2.845 -0.843; H -5.400 -1.670 -0.170; H -5.272 -1.885 -1.941; H -1.859 3.815 -1.696; H -2.702 3.124 -3.100; H -2.322 2.101 -1.689; H 0.843 3.496 -4.338; H -0.854 3.969 -4.638; H 0.036 4.635 -3.238; H 1.322 -1.292 -4.416; H 1.480 -1.407 -2.644; H 0.048 -0.621 -3.375; H 3.803 -0.269 -2.853; H 3.565 -0.138 -4.610; H 3.930 1.320 -3.642; H -0.687 2.697 2.226; H -2.420 3.003 2.470; H -1.284 3.243 3.816; H -3.821 1.407 3.930; H -3.041 0.035 4.746; H -2.690 1.703 5.283; H 0.897 -0.868 3.183; H 1.026 -2.450 3.979; H 0.857 -2.368 2.206; H -1.184 -3.963 2.410; H -0.994 -3.959 4.178; H -2.556 -3.497 3.441; H 3.424 -2.000 -0.935; H 3.186 -1.971 0.845; H 0.358 -4.060 0.221; H 0.216 -3.502 -1.479; H 4.214 -4.238 -0.369; H 3.039 -4.389 0.966; H 1.909 -5.604 -0.863; H 2.410 -4.368 -2.050; H 1.754 3.567 1.657; H -4.116 0.206 -1.226; H -0.750 1.695 -3.627; H 1.507 1.188 -4.286; H -0.810 0.814 3.910; H -1.264 -1.505 4.254; H -0.049 3.543 -0.199; H 3.384 0.949 -0.880; H -3.118 1.510 0.772; H -2.242 -2.757 0.688"}}}, "doubts": ["Some of these results are doubtful; see the notes after them."], "notes_on_the_results": {"doubts": ["Free Ba(C14H23)2(thf) has 2 modes under 15 cm⁻¹ in size. Unless it's only a group's turning, such a mode swings too far in the harmonic model, and each may overstate the pressure two to four times."]}, "run_times": ["r²SCAN single point on a molecule, to choose its spin, in VASP (88 atoms): 75 s on 32 vCPUs (AMD EPYC).", "rev-vdW-DF2 relaxation of a crystal and its cell in VASP (176 atoms): 3,176 s on 16 vCPUs (AMD EPYC).", "rev-vdW-DF2 force constants of a crystal by finite differences in VASP, 19 runs (352 atoms): 1,817 to 3,684 s each on 32 vCPUs (AMD EPYC).", "phonons and free energies from the force constants, in Phonopy (176 atoms): 6 s on 4 vCPUs (AMD EPYC).", "single points on a crystal, up to r²SCAN+rVV10, in VASP (176 atoms): 610 s on 16 vCPUs (AMD EPYC).", "single points on a crystal, up to PBE0, in VASP (176 atoms): 4,144 s on 16 vCPUs (AMD EPYC).", "rev-vdW-DF2 single point on a molecule in its crystal's shape, in VASP (88 atoms): 205 s on 32 vCPUs (AMD EPYC).", "a search of a molecule's shapes, with the learned potential OrbMol-v2 (88 atoms): 759 s on 8 vCPUs (Intel Xeon).", "rev-vdW-DF2 relaxation of a molecule in VASP, 2 runs (88 atoms): 1,592 to 3,610 s each on 32 vCPUs (AMD EPYC, Intel Xeon).", "rev-vdW-DF2 force constants of a molecule by finite differences in VASP, 24 runs (88 atoms): 1,354 to 3,376 s each on 32 vCPUs (AMD EPYC, Intel Xeon).", "single points on a molecule, up to r²SCAN+rVV10, in VASP (88 atoms): 625 s on 32 vCPUs (AMD EPYC).", "single points on a molecule, up to PBE0, in VASP (88 atoms): 428 s on 32 vCPUs (AMD EPYC)."]}